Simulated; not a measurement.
{"formula": "Bi4V2O11", "space_group": "Cm", "property": "relaxed structure and formation energy", "method": {"name": "r²SCAN", "program": "dft", "known_error": "On oxides and halides in our tests, it missed measured formation enthalpies by 0.07 eV per atom and volumes by 1% on average. Its competing phases and elements may have used any of our builds. Put on one zero, their energies agreed within 0.13 meV per atom in nine of ten, but about one magnetic run in fifty ended in another state."}, "notes": ["A learned potential took the relaxation's first steps, and DFT finished it. No distortion of lower symmetry was looked for, except any that an order of spins or orbitals brings, so the crystal may be unstable against one.", "The values with spin–orbit coupling rest on a further run, with no atom moved. All the others leave it out. In our tests on four compounds of Pb, formation energies lay 0.12 eV per atom below measured enthalpies on average without the coupling, and 0.03 below with it.", "The hull is built from a list of measured and predicted phases of these elements, in the same method. Most of those were relaxed by a learned potential and then loosely by DFT, which in a few left the potential's cell as it was.", "In our tests the cohesive energies of 22 transition metals missed by 0.4 eV per atom on average, and a compound carries its elements' errors in proportion.", "Without spin–orbit coupling, which lowers free atoms of Tl, Pb, Bi and Po, the cohesive energy is too high.", "A label such as Bi1 counts that element's sites, in the structure's order.", "The formation energy is relative to rhombohedral Bi, bcc V and O₂ molecules.", "With spin–orbit coupling a gap in r²SCAN is usually too narrow, so it needn't be nearer the real one than the gap without."], "caution": "Some of these results are doubtful; see the notes after them.", "values": {"formation_energy_eV_per_atom": -1.869, "energy_above_hull_meV_per_atom": 17, "cohesive_energy_eV_per_atom": 4.79, "band_gap_eV": 2.83, "gap_is_direct": false, "least_direct_gap_eV": 2.92, "density_g_per_cm3": 7.64, "volume_Å3_per_atom": 14.24, "magnetic_order": "none", "formation_energy_with_spin_orbit_eV_per_atom": -1.757, "band_gap_with_spin_orbit_eV": 2.65, "least_direct_gap_with_spin_orbit_eV": 2.74, "dimensions_of_bonding": 3, "is_polar": true, "nearest_neighbours_Å": {"V–O": 1.64, "Bi–O": 2.19}, "neighbours": {"Bi1": "8 O (5 at 2.22 to 2.46 and 3 at 2.84 to 2.98 Å)", "Bi2": "6 O (4 at 2.19 to 2.32 and 2 at 2.74 to 2.96 Å) [1 more O at 3.06 Å]", "V1 and V2": "4 O at 1.64 to 1.83 Å [VO₄, with angles of 101 to 125°]", "O1 and O3": "1 V at 1.64 to 1.65 Å and 2 Bi at 2.84 to 2.98 Å", "O2": "2 V at 1.81 and 1.83 Å (135° apart)", "O4 and O7": "1 V at 1.71 to 1.72 Å and 2 Bi (1 at 2.28 to 2.36 and 1 at 2.74 to 2.96 Å)", "O5": "4 Bi at 2.22 to 2.46 Å", "O6": "4 Bi (3 at 2.19 to 2.33 and 1 at 2.84 Å)"}, "shortest_distances_of_other_pairs_Å": {"V–V": 3.37, "Bi–Bi": 3.61, "Bi–V": 3.71}, "lowest_mixture_of_other_formulas": [{"formula": "BiVO4", "space_group": "I4_1/a", "share_of_atoms": 0.642, "formation_energy_eV_per_atom": -2.116, "structure_is_from": "the Materials Project"}, {"formula": "Bi24V2O41", "space_group": "P222", "share_of_atoms": 0.358, "formation_energy_eV_per_atom": -1.446, "structure_is_from": "the Materials Project"}], "energy_above_that_mixture_meV_per_atom": 7}, "structure": {"cell": {"a": 5.68, "b": 15.153, "c": 5.63, "beta": 92.21}, "sites": [["Bi", "4b", 0, 0.1612, 0], ["Bi", "4b", 0.0706, 0.3238, 0.4774], ["V", "2a", 0.0725, 0, 0.5125], ["V", "2a", 0.502, 0, 0.9422], ["O", "2a", 0.2795, 0, 0.119], ["O", "2a", 0.3731, 0, 0.6435], ["O", "2a", 0.9185, 0, 0.7546], ["O", "4b", 0.132, 0.3988, -0.0022], ["O", "4b", 0.3007, 0.2471, 0.2246], ["O", "4b", 0.3202, 0.2501, 0.7071], ["O", "4b", 0.4914, 0.4023, 0.3817]], "relaxed_in": "r²SCAN", "before_relaxation": {"source": "a calculated one from the Alexandria database", "space_group": "Cm", "cell": {"a": 5.605, "b": 15.491, "c": 5.58, "beta": 90.5}, "sites": [["Bi", "4b", 0, 0.1656, 0], ["Bi", "4b", 0.0684, 0.3285, 0.4807], ["V", "2a", 0.1074, 0, 0.4454], ["V", "2a", 0.5721, 0, 0.9202], ["O", "2a", 0.2523, 0, 0.1797], ["O", "2a", 0.3489, 0, 0.6735], ["O", "2a", 0.8372, 0, 0.7741], ["O", "4b", 0.1068, 0.3984, 0.0593], ["O", "4b", 0.2846, 0.2442, 0.2365], ["O", "4b", 0.2937, 0.2493, 0.7373], ["O", "4b", 0.464, 0.3993, 0.4189]]}}, "notes_on_the_results": {"notes": ["The crystal's relaxation moved far from the starting structure.", "Through its 8 O, Bi1 shares a face with 1 Bi, edges with 5 Bi, and corners with 3 Bi and 4 V. Through its 6 O, Bi2 shares a face with 1 Bi, edges with 4 Bi, and corners with 3 Bi (Bi–O–Bi 112 to 122°) and 2 V. Through its 4 O, each V shares corners with 6 Bi and 1 V (V–O–V 135°).", "Such an estimate is often off by about 10 meV per atom. The estimate rests on a structure that a learned potential relaxed, and DFT didn't.", "Another structure of this formula, one from the Materials Project in space group P2_1/c, lies 11 meV per atom below the crystal. That structure has a formation energy of −1.881 eV per atom and 14.4 Å³ per atom, and is listed with 34 atoms in its primitive cell. On its own mesh of k-points, that structure's gap is 2.7 eV in r²SCAN.", "No moments survive from a start with parallel spins.", "The band gap is indirect, from Γ to a point near k = (0, 0.67, 0). At their nearest, the two edges' k-points lie 0.28 Å⁻¹ apart. The least direct gap lies at a point near k = (0, 0.2, 0). Here k is in the reciprocal axes of the conventional cell.", "Without spin–orbit coupling, a wide gap in r²SCAN of an oxide of Bi is typically within about 10% of the measured edge of absorption."]}, "run_times": {"relaxation_and_ground_state": ["The learned potential PET-OMat, first guess at the structure, which DFT may not use (17 atoms): 11 s on 4 vCPUs (Intel Xeon).", "r²SCAN single point, 2 runs (17 atoms): 14 s (32 k-points) and 23 s (36 k-points, spin-polarised) on 4 vCPUs (AMD EPYC).", "r²SCAN single point (17 atoms, 192 k-points): 9 s on 16 vCPUs (AMD EPYC).", "r²SCAN relaxation (17 atoms, 36 k-points, 13 steps): 17 s on 16 vCPUs (AMD EPYC).", "r²SCAN single point with band energies (17 atoms, 36 k-points, bands at 103 k-points): 17 s on 16 vCPUs (AMD EPYC).", "r²SCAN single point with band energies, 2 runs (17 atoms, 36 k-points): 12 s (bands at 16 k-points) and 13 s (bands at 19 k-points) on 4 vCPUs (AMD EPYC).", "r²SCAN+SOC single point with band energies, 2 runs (17 atoms, 32 k-points): 19 s (bands at 14 k-points) and 19 s (with a search for the band edges over many further k-points) on 16 vCPUs (AMD EPYC).", "Together these used 26 vCPU-minutes."]}}